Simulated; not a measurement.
{"formula": "Nd2TeO6", "space_group": "P2_12_12_1", "property": "effective masses", "method": {"name": "r²SCAN without spin–orbit coupling or phonons, as the bare bands' conductivity masses, averaged over each edge's carriers at 300 K", "program": "Our DFT code and BoltzTraP2 26.3.1"}, "notes": ["A carrier's mass is the harmonic mean over directions.", "The distance to the next band is the least at one k-point, among the states within 0.1 eV of the edge.", "Real 4f levels, which are left out, can lie within the gap, and then take the place of a band edge.", "Coordinates of k are in the reciprocal axes of the conventional cell.", "The remaining notes are on the crystal's structure and ground state.", "Nd is calculated as trivalent, with its 4f electrons held in the core, so their moment and levels are left out. Its PAW file is pslibrary's, regenerated with an added f projector that was set by agreement with VASP.", "The gap in r²SCAN is usually too narrow, but the 4f levels that are left out, above all Pr's and Tb's, can really lie inside a wide gap, and make the real one narrower still.", "The ground state's values with spin–orbit coupling are our DFT code's without it, plus the changes that VASP finds in r²SCAN, since our DFT code can't add it with our PAW files that hold 4f electrons in the core."], "caution": "Some of these results are doubtful; see the notes after them.", "values": {"electron_mass_mₑ": 0.62, "electron_masses_by_direction_mₑ": {"along a": 0.57, "along b": 0.64, "along c": 0.66}, "electron_density_of_states_mass_mₑ": 0.6, "effective_density_of_conduction_states_at_300_K_per_cm3": 1.2e+19, "conduction_bottom_at": "Γ", "distance_to_the_next_conduction_band_eV": 0.42, "hole_mass_mₑ": 14, "hole_masses_by_direction_mₑ": {"along a": 12, "along c": 15, "along b": 15}, "hole_density_of_states_mass_mₑ": 16, "effective_density_of_valence_states_at_300_K_per_cm3": 1.6e+21, "valence_top_at": "near k = (0.29, 0, 0)", "distance_to_the_next_valence_band_eV": 0.0}, "structure": {"cell": {"a": 5.445, "b": 9.352, "c": 10.219}, "sites": [["Nd", "4a", 0.0263, 0.1043, 0.4594], ["Nd", "4a", 0.0333, 0.2173, 0.8627], ["Te", "4a", 0.0423, 0.4954, 0.3565], ["O", "4a", 0.0687, 0.8511, 0.0229], ["O", "4a", 0.1651, 0.946, 0.2862], ["O", "4a", 0.1795, 0.6362, 0.2429], ["O", "4a", 0.1925, 0.6378, 0.8236], ["O", "4a", 0.2199, 0.1112, 0.0661], ["O", "4a", 0.2478, 0.5857, 0.4908]], "relaxed_in": "r²SCAN", "starting_structure": "a measured one from the Crystallography Open Database"}, "ground_state": {"method": "r²SCAN", "program": "our DFT code", "energy_above_hull_meV_per_atom": 0, "magnetic_order_without_4f_moments": "none"}, "notes_on_the_results": {"notes": ["The remaining notes are on the crystal's structure and ground state.", "Learned potentials relaxed some other structures of this formula and put them higher, and DFT didn't calculate them, so one may still be lower."], "on_the_method": {"known_error": "We have no test on bands as narrow as its holes', whose masses depend strongly on the functional, and whose real carriers often hop as small polarons."}}, "run_times": {"this_property": ["Our DFT code, r²SCAN single point with band energies, 5 runs (36 atoms, 24 k-points): from 24 s (bands at 28 k-points) to 13 min (bands at 320 k-points) on 16 vCPUs (AMD EPYC), summing to 19 min.", "Our DFT code, r²SCAN single point with band energies (36 atoms, 24 k-points, bands at 1 k-point): 43 s on 4 vCPUs (AMD EPYC).", "BoltzTraP2, band interpolation and Boltzmann transport (36 atoms, 13 bands, 348 irreducible k-points): 5 s on 4 vCPUs (AMD EPYC).", "Together these used 5.1 vCPU-hours."]}}